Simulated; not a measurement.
{"formula": "Rb3ScU2Se6", "space_group": "C2/m", "property": "band gap", "method": {"name": "HSE06, without phonons or spin–orbit coupling", "program": "dft", "known_error": "We have no test on such magnets, and in our tests on four magnetic dioxides of actinides HSE06 missed the measured gap by 0.3 eV on average."}, "notes": ["HSE06 with spin–orbit coupling isn't set up here for magnets.", "Spin–orbit coupling, which is left out, splits a partly filled f shell, and may change this gap markedly.", "Coordinates of k are in the reciprocal axes of the conventional cell.", "The remaining notes are on the crystal's structure and ground state.", "A partly filled 5f shell has several states in r²SCAN, and a calculation can end in one that is up to 0.1 eV per atom above the lowest, with another gap and another ranking of the magnetic orders.", "The ground state's moments on uranium are the spins alone, without the orbital moments that spin–orbit coupling brings. The real moments on uranium, and their order, may be quite different, or they may vanish.", "r²SCAN puts the filled 5f levels of uranium too high and the empty ones too low, so the real gap may be much wider than r²SCAN's.", "r²SCAN+rVV10 can choose the wrong magnetic order, or give one to a crystal that really has none."], "caution": "The crystal's structure or ground state is in some doubt; see the notes after the results.", "values": {"band_gap_eV": 0.9, "gap_type": "direct", "valence_top_at": "zone-boundary point k = (0, 1, 0)", "conduction_bottom_at": "zone-boundary point k = (0, 1, 0)", "least_direct_gap_eV": 0.9, "band_gap_with_spin_orbit_eV": null}, "structure": {"cell": {"a": 7.309, "b": 12.651, "c": 8.27, "beta": 107.16}, "sites": [["Rb", "2a", 0, 0, 0], ["Rb", "4g", 0, 0.3297, 0], ["Sc", "2d", 0, 0.5, 0.5], ["U", "4h", 0, 0.1661, 0.5], ["Se", "4i", 0.2509, 0, 0.6986], ["Se", "8j", 0.2234, 0.3421, 0.6969]], "relaxed_in": "r²SCAN+rVV10", "starting_structure": "a calculated one from the Alexandria database"}, "ground_state": {"method": "r²SCAN+rVV10", "program": "dft", "energy_above_hull_meV_per_atom": 11, "band_gap_eV": 0.12, "magnetic_order": "ferromagnetic", "kind_of_order_is_decided_in_this_method": false}, "notes_on_the_results": {"notes": ["Both edges belong to the majority spin.", "The remaining notes are on the crystal's structure and ground state.", "The magnetic order is undecided, since an order that lay near or below parallel spins in rougher runs has no final run on this structure."]}, "run_times": {"this_property": ["HSE06 single point with band energies, 3 runs (12 atoms, 3×3×3 k-mesh, spin-polarised): from 24 min (bands at 8 k-points) to 50 min (bands at 7 k-points) on 16 vCPUs, summing to 1.7 h.", "PBEsol+U single point, 2 runs (12 atoms, 8 k-points, spin-polarised): 20 s to 8.6 min each on 4 vCPUs (Intel Xeon).", "PBEsol+U search for the lowest filling of the orbitals (12 atoms, 8 k-points, spin-polarised, light settings): 4.7 min on 4 vCPUs (Intel Xeon).", "Together these used 28 vCPU-hours."]}}